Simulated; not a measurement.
{"formula": "LiAgBr4", "space_group": "C2/c", "property": "band gap", "method": {"name": "HSE06, without phonons or spin–orbit coupling, but for the values that name the coupling", "program": "dft", "known_error": "In our tests on 80 compounds of Cu or Ag, HSE06 missed the measured gap by 0.35 eV on average, and was usually too narrow."}, "notes": ["HSE06's band edges were sought on its k-mesh, at points where the ground state's bands lie at or near their edges, and where its own levels pointed to a narrower gap. So a place that symmetry doesn't fix is usually taken from those bands, and is only rough.", "Coordinates of k are in the reciprocal axes of the conventional cell."], "structure": {"cell": {"a": 7.385, "b": 13.808, "c": 7.185, "beta": 119.94}, "sites": [["Li", "4e", 0, 0.1804, 0.25], ["Ag", "4e", 0, 0.6831, 0.25], ["Br", "8f", 0.2257, 0.1889, 0.7251], ["Br", "8f", 0.2353, 0.4423, 0.7437]], "relaxed_in": "r²SCAN+rVV10", "starting_structure": "a calculated one from the Alexandria database"}, "values": {"band_gap_eV": 1.14, "gap_type": "indirect", "valence_top_at": "Γ", "conduction_bottom_at": "near k = (0.36, 0.09, 0.13)", "least_direct_gap_eV": 1.35, "least_direct_gap_at": "near k = (0.25, 0, −0.11)", "band_gap_with_spin_orbit_eV": 1.05}, "ground_state": {"method": "r²SCAN+rVV10", "program": "dft", "energy_above_hull_meV_per_atom": 45, "band_gap_eV": 0.59, "magnetic_order": "none"}, "notes_on_the_results": {"notes": ["The gap with spin–orbit coupling is HSE06's, less the 0.09 eV that the coupling takes from the gap in r²SCAN on this structure."]}, "run_times": {"this_property": ["HSE06 single point with band energies (12 atoms, 45 k-points, bands at 9 k-points): 29 s on 16 vCPUs (Intel Xeon).", "r²SCAN single point, 2 runs (12 atoms): 8 s (36 k-points) and 20 s (120 k-points) on 4 vCPUs (Intel Xeon).", "r²SCAN single point with band energies, 2 runs (12 atoms, 90 k-points): 11 s (bands at 48 k-points) and 42 s (bands at 111 k-points) on 16 vCPUs (Intel Xeon).", "r²SCAN single point with band energies (12 atoms, 90 k-points, bands at 15 k-points): 15 s on 4 vCPUs (Intel Xeon).", "r²SCAN+SOC single point with band energies (12 atoms, 45 k-points, with a search for the band edges over many further k-points): 13 s on 16 vCPUs (Intel Xeon).", "Together these used 28 vCPU-minutes.", "Of these, the runs added for a study of the band edges with spin–orbit coupling (methods run: r²SCAN, r²SCAN+SOC) used 20 vCPU-minutes.", "A calculation may also rest on runs that weren't added for it."]}}